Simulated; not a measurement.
{"molecule": "TiO(OH)2", "what": "The cross section and rate for the ionisation of dihydroxooxotitanium by electrons, with its polarisability, in the gas", "formula": "H2O3Ti", "ligands": {"OH": "hydroxo"}, "about": "Each species is calculated as one molecule in vacuum, in its lowest form found. Molecules are chosen to fill series, and some have never been made.", "series": ["The ions of MO(OH)2, in the gas", "The ions of Ti(O)X2, in the gas", "The ions of TiO(OH)ₙ, in the gas"], "method": {"structure": "The lowest form found of the neutral, a singlet, from starts that the learned potential OrbMol-v2 proposed. It was relaxed in ωB97X-D3(BJ), in PySCF.", "cross_section": "The binary-encounter-Bethe (BEB) model of Kim and Rudd (Phys. Rev. A 50, 3954), a formula with no fitted constant, on the binding and kinetic energies of Hartree–Fock orbitals from PySCF 2.15.1. Those are in def2-TZVP. The level with the largest share (99%) of the orbital that ωB97X-D3(BJ)'s ion lacks is moved to ωB97M-V's vertical ionisation energy, as is any that lies above that, and the others keep Hartree–Fock's energies, which are often too deep. The rates depend strongly on those levels, so they're rougher than the peak. It's the total over all the ions that a collision gives, but leaves out excitation followed by autoionisation. Orbitals of like energies are listed together. Atoms beyond Ne have that basis uncontracted, and SBKJC core potentials, after Huo and Kim (Chem. Phys. Lett. 319, 576). Ionisation from those cores is left out.", "on_G₀W₀'s_levels": "The same sum, on ωB97X-D3(BJ)'s orbitals in that basis, with their binding energies from PySCF's G₀W₀ (density-fitted, by analytic continuation), and with no level moved. Each estimates a band of the photoelectron spectrum, without spin–orbit coupling, though beyond about 20 eV a real band often breaks up into satellites. Levels that DFT puts deeper than 40 eV only keep DFT's energies, and are marked so. A level's make-up is Löwdin's, in the free atoms' orbitals.", "dipole_and_polarisability": "ωB97M-V without its VV10 term, in PySCF, with all electrons in x2c-TZVPPall and diffuse functions. The polarisability is the electronic part alone, from the dipole in small static fields."}, "checks_against_measurements": ["On 1 measured peak cross section of a transition metal's compound, BEB on Hartree–Fock's levels is off by 0.30 Å² (2.0%), but that is too few to judge. BEB on G₀W₀'s levels is off by 9.7%.", "The rates, and the cross sections away from the peak, aren't checked.", "On 23 measured first photoelectron bands of transition metals' compounds (mostly closed shells), G₀W₀ is off by a mean of 0.25 eV (2.6%) and at most 0.7 eV, which passes the limit of 5% that was set beforehand. Their deeper levels aren't checked.", "On 16 measured polarisabilities (of hydrides, halides, three metallocenes and OsO4), ωB97M-V is off by a mean of 0.31 Å³ (3.6%), which passes the limit of 6% that was set beforehand, as do its trends. It had no case like this one, so this counts as unchecked."], "doubts": ["Some of these results are doubtful; see the notes after them."], "vertical_ionisation_energy_eV": {"ωB97M-V": 11.49, "PBE0-D3(BJ)": 11.36, "r²SCAN-D4": 11.03, "B2GP-PLYP-D3(BJ)": 11.82, "CCSD(T)": 11.84}, "Hartree–Fock_orbitals_[binding_eV,kinetic_eV,electrons]": [[13.1, 57.7, 4, "moved to the ionisation energy"], [13.5, 72.4, 2], [13.8, 59.6, 4], [14.1, 56.6, 2], [15.1, 61.8, 2], [18.6, 55.1, 4], [32.4, 84.7, 2], [35.4, 74.8, 4], [53.0, 65.5, 6], [83.0, 37.4, 2], [559.1, 794.5, 6]], "BEB_cross_section_Å²": {"12 eV": 0.064, "15 eV": 0.657, "20 eV": 2.27, "30 eV": 4.77, "50 eV": 7.11, "70 eV": 7.97, "100 eV": 8.21, "200 eV": 7.12, "500 eV": 4.49, "1000 eV": 2.81}, "its_peak": {"eV": 95, "Å²": 8.21}, "BEB_rate_coefficient_for_Maxwellian_electrons_m³_per_s": {"kT = 2 eV": {"value": 9.2e-17, "with_the_methods'_highest_and_lowest_ionisation_energies": [8e-17, 1.1e-16]}, "kT = 3 eV": {"value": 9.8e-16, "with_the_methods'_highest_and_lowest_ionisation_energies": [9e-16, 1.1e-15]}, "kT = 5 eV": {"value": 7.8e-15, "with_the_methods'_highest_and_lowest_ionisation_energies": [7.4e-15, 8.4e-15]}, "kT = 10 eV": {"value": 4.7e-14, "with_the_methods'_highest_and_lowest_ionisation_energies": [4.5e-14, 4.9e-14]}}, "on_G₀W₀'s_levels": {"G₀W₀_levels_[binding_eV,kinetic_eV,electrons,make-up]": [[11.9, 58.1, 2, "95% O 2p"], [11.9, 62.9, 4, "90% O 2p"], [11.9, 74.8, 2, "83% O 2p"], [12.5, 60.5, 4, "79% O 2p, 20% Ti 3d"], [13.2, 65.1, 2, "75% O 2p, 20% Ti 3d"], [16.9, 57.8, 4, "70% O 2p"], [27.1, 86.6, 2, "83% O 2s"], [30.5, 75.5, 4, "74% O 2s"], [45.2, 64.4, 6, "96% Ti 3p", "DFT's"], [70.3, 36.7, 2, "97% Ti 3s", "DFT's"], [522.7, 793.8, 6, "100% O 1s", "DFT's"]], "BEB_cross_section_Å²": {"12 eV": 0.0245, "15 eV": 1.06, "20 eV": 2.96, "30 eV": 5.66, "50 eV": 8.23, "70 eV": 9.14, "100 eV": 9.35, "200 eV": 8.03, "500 eV": 5.04, "1000 eV": 3.14}, "its_peak": {"eV": 92, "Å²": 9.36}, "BEB_rate_coefficient_for_Maxwellian_electrons_m³_per_s": {"kT = 2 eV": 1.3e-16, "kT = 3 eV": 1.3e-15, "kT = 5 eV": 1e-14, "kT = 10 eV": 5.7e-14}, "agreement": "Its first level, at 11.85 eV, is 3% above ωB97M-V's vertical ionisation energy. Its peak is 14% above that on Hartree–Fock's levels, and its rate at kT = 3 eV is 37% above theirs."}, "in_ωB97M-V": {"dipole_moment_D": 0.74, "mean_polarisability_Å³": 6.48}, "atoms_in_ωB97X-D3(BJ)_Å": "Ti 0.000 0.000 0.000; O -1.484 -0.004 -0.602; O 0.259 -0.670 1.686; H -0.343 -1.047 2.329; O 1.356 0.681 -1.027; H 1.368 1.063 -1.905", "notes_on_the_results": {"doubts": ["ωB97M-V is 0.35 eV from CCSD(T) for the vertical ionisation energy, so the main value is unsure."]}, "run_times": ["ωB97X-D3(BJ) relaxations of a neutral species, with its vibrations, and its single points in four functionals and with spin–orbit coupling, and its ions at that structure, its Hartree–Fock orbitals and its dipole in small fields, in PySCF (6 atoms): 385 s on 4 vCPUs (Intel Xeon).", "ωB97X-D3(BJ) single points of a neutral and its cation, with the neutral's Hartree–Fock orbitals and G0W0 levels, in PySCF (6 atoms): 108 s on 4 vCPUs (Intel Xeon)."]}